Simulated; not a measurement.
{"formula": "MnFeSiO4", "space_group": "Pnma", "property": "orbital make-up of the electronic states", "method": {"name": "r²SCAN+U (U = 1.7 eV on Mn and 2.5 eV on Fe), with Löwdin's projections of the states", "program": "our DFT code", "known_error": "In our tests on eleven compounds of Cr to Ni, VASP's U, which acts on other orbitals than our DFT code's, gave the d states 1 to 9 points more of the valence edge, in one made the lowest empty state another band's, and moved the d states' centre up by up to 0.4 eV and the anion's p down by up to 0.6 in the five where those were compared, while another choice of orbitals often changes a share by 10 to 60% of itself."}, "notes": ["Our DFT code projects the states on free atoms' orbitals, made orthogonal by Löwdin's method, and our own script averages over energy, so counts and shares are approximate.", "A shell's centre is the mean energy of the middle 80% of its filled states, over all its element's atoms, and its marks are the means around their 10% and 90% points. Its count includes its share of the bonds, so a formally empty shell has one too.", "What a shell has below the lowest energy that is counted, as in the 2s bands of N, O and F, is left out, so its count can be short.", "Energies are from the valence-band top, and states are counted down to −12 eV. A shell may have gaps between its marks, so its centre is a mean and needn't be a level. Weight in a distant band can pull a mark far out, and the centre too.", "The U lowers the filled states of the shell that it acts on and raises the empty ones, so these figures depend on its size.", "The shares of the highest filled and the lowest empty state are means over any states that are degenerate with them. Those within 0.3 eV can differ, since a flatter band nearby can outweigh that state.", "The remaining notes are on the crystal's structure and ground state.", "In our tests on oxides, the gap in r²SCAN with a U missed measured ones by 0.5 eV on average, and was about as often too wide as too narrow.", "r²SCAN+U can choose the wrong magnetic order, or give one to a crystal that really has none."], "caution": "Some of these results are doubtful; see the notes after them.", "values": {"filled_shells": {"Mn 3d": {"electrons_per_atom": 5.2, "centre_eV": -2.94, "lower_mark_eV": -5.6, "upper_mark_eV": -0.8}, "Fe 3d": {"electrons_per_atom": 6.2, "centre_eV": -3.33, "lower_mark_eV": -6.0, "upper_mark_eV": -0.4}, "Si 3p": {"electrons_per_atom": 0.9, "centre_eV": -6.12, "lower_mark_eV": -7.2, "upper_mark_eV": -3.4}, "O 2p": {"electrons_per_atom": 5.2, "centre_eV": -4.63, "lower_mark_eV": -7.2, "upper_mark_eV": -2.1}}, "shares_within_0.3_eV_of_the_valence_band_top_percent": {"Fe 3d": 87, "O 2p": 9, "Mn 3d": 3, "the rest": 1}, "shares_within_0.3_eV_of_the_conduction_band_bottom_percent": {"Fe 3d": 10, "Mn 3d": 7, "O 2p": 3, "Si 3p": 2, "the rest": 78}, "shares_of_the_highest_filled_state_percent": {"Fe 3d": 76, "O 2p": 14, "Mn 3d": 8, "the rest": 2}, "shares_of_the_lowest_empty_state_percent": {"Fe 3d": 6, "Mn 3d": 5, "Si 3p": 1, "O 2p": 1, "the rest": 86}}, "structure": {"cell": {"a": 10.438, "b": 6.2, "c": 4.881}, "sites": [["Mn", "4a", 0, 0, 0], ["Fe", "4c", 0.2184, 0.25, 0.4817], ["Si", "4c", 0.3998, 0.25, 0.9311], ["O", "4c", 0.0451, 0.25, 0.7062], ["O", "4c", 0.4048, 0.25, 0.2627], ["O", "8d", 0.1686, 0.5387, 0.2912]], "relaxed_in": "r²SCAN+U (U = 1.7 eV on Mn and 2.5 eV on Fe)", "starting_structure": "a calculated one from the Materials Project"}, "ground_state": {"method": "r²SCAN+U", "program": "our DFT code", "energy_above_hull_meV_per_atom": 8, "magnetic_order": "antiferromagnetic"}, "notes_on_the_results": {"notes": ["The rest of the states lies in shells that aren't named, such as most elements' outer s, or in no orbital, as between the atoms. At the conduction-band bottom it is so large that the named shells are a poor description. Most metals' empty p shells aren't projected on, so their neighbours' counts and shares take in part of that weight.", "The remaining notes are on the crystal's structure and ground state.", "The electrons with a U may settle in several states, and this is the lowest that a search found in this cell."]}, "run_times": {"this_property": ["Our DFT code, r²SCAN+U single point with density of states (28 atoms, 60 k-points, 648-point k-mesh for the density of states, spin-polarised): 2.1 min on 16 vCPUs (AMD EPYC)."]}}